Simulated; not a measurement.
{"step": "RhCp(CO)2* + H* → Rh(CO)2* + CpH*", "abbreviations": {"CpH": "cyclopentadiene, C5H6", "Cp": "cyclopentadienyl, C5H5"}, "face": "Rh(111)", "about": "Part of a network of reactions for the thermal atomic layer deposition of Rh on itself. The slab was cut from the crystal at rev-vdW-DF2's lattice (a = 3.811 Å), and is 6.6 Å thick, with its lowest 50% of atoms held. In rev-vdW-DF2's tests of this slab with Cl, CO and an adatom, a finer k-mesh than the energies' moved an energy of adsorption by up to 0.01 eV (0.6%), a wider cell (where the site was the same) by 0.04 eV (2.1%), and more held layers by 0.06 eV (3.0%), where the percentages are of those energies' mean size. The clean slab has no moment in rev-vdW-DF2, but r²SCAN+rVV10 has a magnetic state that is 3 meV an atom lower, which isn't used.", "method": "Plane-wave PAW DFT in our DFT code. rev-vdW-DF2 made the structures and vibrations, from starts that learned potentials proposed, and r²SCAN+rVV10, optB88-vdW and RPBE are single points on those structures. optB88-vdW is close kin to rev-vdW-DF2, so their agreement shows little, and RPBE has no dispersion, so it binds large fragments too weakly. A star marks what is adsorbed. Each fragment is alone in its cell on a clean face, where a film that grows is crowded and rough. Energies are electronic, with no zero-point energy unless they say so. The slab is Rh100, with its lowest 50 atoms held, in a cell of 1.57 nm² by 25 Å, with a dipole correction. Its k-mesh is 2×2 shifted for structures and 3×3 for energies, which are extrapolated from a Gaussian smearing of 0.2 eV. Each energy had a search for lower electronic states. rev-vdW-DF2's also tested for a magnet, and the other methods have spin only where it found one. Wavenumbers are with the slab held still, so by the reduced mass the stretch of a bond to one of its atoms is too low, by up to about half where that atom is much the lighter. Reactants and products are each at their lowest found, and apart, from runs that aren't among those timed here. For a metal complex that any cycle doses, a whole silane, H2, O2, O3 and N2O, that is only among the forms in which it lands from the gas. Atoms count as bonded within 1.22 times the sum of their covalent radii plus 0.1 Å, and hollows of different stacking aren't told apart.", "search": "The learned potential PET-MAD began 64 scans, and refined the lowest. Another learned potential climbed from 32 copies of the lowest tops. DFT tried 4 of the lowest paths, and a lower one may exist. Moves between sites and conformers are taken to be faster than the step. One calculator jumped between all these structures, which is the likely cause of any warning on its trajectory's energy.", "known_errors": ["Against 15 barriers of small molecules on Ru, Rh, Ir and NiAl, derived from measurements (three are those of functionals that match molecular beams, one of them RPBE), the mean absolute error was 0.41 eV (46% of the mean size) in rev-vdW-DF2, 0.50 (55%) in r²SCAN+rVV10, 0.35 (39%) in optB88-vdW and 0.16 (18%) in RPBE. On average rev-vdW-DF2 put the 7 from the gas 0.56 eV (77%) too low, the 5 splittings on the surface 0.29 eV (31%) too low and the 3 recombinations 0.28 eV (22%) too high. In rev-vdW-DF2, 29 differences between them of over 0.2 eV (0.87 on average) were 58% off, and 86% had the right sign. So rev-vdW-DF2 missed our pass mark (0.2 eV and 25%, with differences under 50% off and 85% right in sign). RPBE met it. Trends between faces are barely tested. No measured case had a halogen, a precursor or a large ligand, or was on Mo or a silicide.", "In all 26 whole reactions that were checked against tabulated enthalpies (of metal halides, carbonyls and RuO₄), all four methods put the way from the gaseous precursor to the film too far uphill, by a mean 1.6 to 1.9 eV a molecule (47% to 57% of the mean size). Their spread doesn't show this error, and how it's shared among the steps is unknown.", "A random 162 steps were searched again on PET-MAD alone, about three times as hard and from another seed. In rev-vdW-DF2 its top was over 0.1 eV lower (about 14% of a typical barrier) in 24, and that much higher in 11. Only 10 of the lower ones were converged saddles that lead to the products, and those were at most 0.5 eV lower.", "As a test of the program alone, VASP made r²SCAN+rVV10 single points on the same structures for 1099 steps of smaller fragments without spin. Its barriers differed from our DFT code's by a mean 0.004 eV (0.6% of their mean size), and by at most 0.03."], "outcome": "On the lowest proposed path DFT couldn't converge this step's saddle, so the barrier is only an estimate, which may be too high or too low. The top is no stationary point: DFT relaxed it with its reacting coordinates held where PET-MAD's path was highest, and with springs on any other bond within the adsorbate that was about to part. ", "reaction_energy_eV": {"rev-vdW-DF2": -0.21, "r²SCAN+rVV10": -0.32, "optB88-vdW": -0.14, "RPBE": 0.29, "range": "0.61 eV, 254% of their mean size (0.18 eV without RPBE)", "signs": "differ, but only by RPBE's"}, "in_rev-vdW-DF2": {"apart": {"RhCp(CO)2*": "Rh to 3 Rh; C to 1 Rh (×2)", "H*": "H to 3 Rh", "Rh(CO)2*": "Rh to 3 Rh; C to 1 Rh; C to 3 Rh", "CpH*": "C to 1 Rh (×4)"}, "at_the_top": {"bonds_to_the_slab_Å": {"Rh1–Rh(s)": [2.46, 2.69, 2.79], "C4–Rh(s)": [2.32], "C6–Rh(s)": [2.17], "C12–Rh(s)": [1.94], "C14–Rh(s)": [1.96], "H16–Rh(s)": [1.75, 1.82, 1.85]}, "own_bonds_Å": {"C2–C4": 1.42, "C4–C6": 1.48, "Rh1–C8": 2.25, "C6–C8": 1.49, "Rh1–C10": 2.33, "C2–C10": 1.42, "C8–C10": 1.44, "Rh1–C12": 2.09, "C12–O13": 1.18, "Rh1–C14": 2.0, "C14–O15": 1.18}, "bader_charge_e": -0.43, "bader_charges_e": {"Rh1": 0.33, "C2": -0.02, "C4": -0.1, "C6": -0.1, "C8": -0.11, "C10": -0.11, "C12": 0.84, "O13": -1.09, "C14": 0.83, "O15": -1.09}, "work_function_eV": {"clean": 5.42, "with_it": 5.07}, "d_band_centre_of_the_bonded_atoms_when_clean_eV": -1.77, "largest_move_of_a_slab_atom_Å": 0.24, "wavenumbers_cm-1": "42 58 64 77 95 109 155 173 186 204 213 249 305 335 387 392 399 423 453 544 551 677 701 743 754 761 791 826 858 920 925 954 1022 1041 1044 1200 1220 1235 1298 1357 1376 1799 1822 2949 2997 3075 3087 3123"}}, "notes": ["Whatever has over nine atoms other than H is in a wider cell than the rest. Each energy is taken against its own cell's clean slab."], "notes_on_the_results": {"doubts": ["Rh(CO)2* has a ligand that touches its Rh only by another atom than the usual C, which is 2.59 Å away."]}, "run_times": ["a search for a fragment's poses with the learned potential PET-MAD (115 atoms): 945 s on 16 vCPUs (AMD EPYC).", "a search for a step's saddles with the learned potential PET-MAD (116 atoms): 4,699 s on 16 vCPUs (AMD EPYC).", "rev-vdW-DF2 search for a saddle and its ends in our DFT code, with the learned potential PET-MAD choosing the steps (116 atoms): 10,710 s on 16 vCPUs (AMD EPYC).", "rev-vdW-DF2 relaxation of a slab in our DFT code (100 atoms): 59 s on 16 vCPUs (AMD EPYC).", "rev-vdW-DF2 single point on a slab in our DFT code, with a search for lower electronic states, 3 runs (100 to 116 atoms): 37 to 1,191 s each on 16 vCPUs (AMD EPYC, Intel Xeon).", "r²SCAN+rVV10 single point on a slab in our DFT code, with a search for lower electronic states, 2 runs (100 to 116 atoms): 352 to 476 s each on 16 vCPUs (AMD EPYC).", "optB88-vdW single point on a slab in our DFT code, with a search for lower electronic states, 2 runs (100 to 116 atoms): 75 to 136 s each on 16 vCPUs (AMD EPYC).", "RPBE single point on a slab in our DFT code, with a search for lower electronic states, 2 runs (100 to 116 atoms): 57 to 97 s each on 16 vCPUs (AMD EPYC).", "searches for saddles and their ends with a learned potential, and not DFT (116 atoms): 27 s on one shared H100.", "rev-vdW-DF2 force constants of an adsorbate by finite differences in our DFT code, 3 runs (116 atoms): 1,287 to 1,841 s each on 16 vCPUs (AMD EPYC)."]}